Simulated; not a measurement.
{"formula": "Ba4Ti3O10", "space_group": "I4/mmm", "property": "shifts of the vibrations at Γ with pressure", "method": {"name": "harmonic modes at Γ, from force constants by perturbation theory in r²SCAN, in cells with 2% less and more volume, with the shape and atoms relaxed", "program": "The DFT code, with our own scripts for the modes and their slopes", "known_error": "In our tests on 14 insulators without moments, half of 62 measured slopes, all under 10 cm⁻¹ per GPa, were met within 0.4, and nine in ten within 1.1."}, "notes": ["A Grüneisen parameter is −d ln ν/d ln V, and a slope is that times the frequency over the bulk modulus, both at zero pressure and 0 K.", "A line whose frequency is imaginary or zero is given no shift.", "In our tests, two codes' Grüneisen parameters differed by up to 0.15 for lines above 170 cm⁻¹, and mostly by up to 0.4 for those from 90 to 150, and none under 90 was compared. For a line near 90 cm⁻¹ that pressure softens fast, they were −5.9 and −4.4.", "Polar modes are taken at their transverse frequencies.", "A negative frequency is an imaginary one.", "The remaining notes are on the crystal's structure and ground state.", "The gap in r²SCAN is typically 20 to 30% too narrow, by our tests."], "caution": "Some of these results are doubtful; see the notes after them.", "structure": {"cell": {"a": 4.002, "c": 29.332}, "sites": [["Ba", "4e", 0, 0, 0.2987], ["Ba", "4e", 0, 0, 0.4325], ["Ti", "2a", 0, 0, 0], ["Ti", "4e", 0, 0, 0.1373], ["O", "4c", 0, 0.5, 0], ["O", "4e", 0, 0, 0.0679], ["O", "4e", 0, 0, 0.2033], ["O", "8g", 0, 0.5, 0.1369]], "relaxed_in": "r²SCAN", "starting_structure": "a guess, made by putting other elements into another crystal's structure, and relaxing or resizing it with learned potentials"}, "values": {"highest_mode_slope_cm-1_per_GPa": null, "highest_mode_gruneisen_parameter": null, "least_gruneisen_parameter_of_modes_from_50_cm-1": null, "modes": [{"frequency_cm-1": -203, "symmetry": "Eu", "allowed_in": "infrared", "gruneisen_parameter": null, "slope_cm-1_per_GPa": null, "kinetic_energy_and_motion": "Ti 52%, O 48%; stretches Ti–O"}, {"frequency_cm-1": -155, "symmetry": "Eg", "allowed_in": "Raman", "gruneisen_parameter": null, "slope_cm-1_per_GPa": null, "kinetic_energy_and_motion": "Ti 57%, O 43%; stretches Ti–O"}, {"frequency_cm-1": -154, "symmetry": "Eu", "allowed_in": "infrared", "gruneisen_parameter": null, "slope_cm-1_per_GPa": null, "kinetic_energy_and_motion": "Ti 60%, O 39%; stretches Ti–O"}, {"frequency_cm-1": 67, "symmetry": "Eg", "allowed_in": "Raman", "gruneisen_parameter": null, "slope_cm-1_per_GPa": null, "kinetic_energy_and_motion": "Ba 74%, O 18%"}, {"frequency_cm-1": 87, "symmetry": "Eu", "allowed_in": "infrared", "gruneisen_parameter": null, "slope_cm-1_per_GPa": null, "kinetic_energy_and_motion": "Ba 91%"}, {"frequency_cm-1": 107, "symmetry": "Eg", "allowed_in": "Raman", "gruneisen_parameter": null, "slope_cm-1_per_GPa": null, "kinetic_energy_and_motion": "Ba 100%"}, {"frequency_cm-1": 108, "symmetry": "A1g", "allowed_in": "Raman", "gruneisen_parameter": null, "slope_cm-1_per_GPa": null, "kinetic_energy_and_motion": "Ba 83%"}, {"frequency_cm-1": 113, "symmetry": "A2u", "allowed_in": "infrared", "gruneisen_parameter": null, "slope_cm-1_per_GPa": null, "kinetic_energy_and_motion": "Ba 87%"}, {"frequency_cm-1": 154, "symmetry": "A1g", "allowed_in": "Raman", "gruneisen_parameter": null, "slope_cm-1_per_GPa": null, "kinetic_energy_and_motion": "Ba 99%"}, {"frequency_cm-1": 174, "symmetry": "Eu", "allowed_in": "infrared", "gruneisen_parameter": null, "slope_cm-1_per_GPa": null, "kinetic_energy_and_motion": "Ba 35%, O 34%, Ti 31%"}, {"frequency_cm-1": 175, "symmetry": "Eg", "allowed_in": "Raman", "gruneisen_parameter": null, "slope_cm-1_per_GPa": null, "kinetic_energy_and_motion": "O 43%, Ti 31%, Ba 26%"}, {"frequency_cm-1": 181, "symmetry": "A2u", "allowed_in": "infrared", "gruneisen_parameter": null, "slope_cm-1_per_GPa": null, "kinetic_energy_and_motion": "O 42%, Ba 37%, Ti 21%"}, {"frequency_cm-1": 195, "symmetry": "Eu", "allowed_in": "infrared", "gruneisen_parameter": null, "slope_cm-1_per_GPa": null, "kinetic_energy_and_motion": "O 63%, Ti 28%"}, {"frequency_cm-1": 215, "symmetry": "A1g", "allowed_in": "Raman", "gruneisen_parameter": null, "slope_cm-1_per_GPa": null, "kinetic_energy_and_motion": "Ti 55%, O 29%, Ba 16%"}, {"frequency_cm-1": 229, "symmetry": "A2u", "allowed_in": "infrared", "gruneisen_parameter": null, "slope_cm-1_per_GPa": null, "kinetic_energy_and_motion": "Ti 58%, O 41%; stretches Ti–O"}, {"frequency_cm-1": 269, "symmetry": "Eu", "allowed_in": "infrared", "gruneisen_parameter": null, "slope_cm-1_per_GPa": null, "kinetic_energy_and_motion": "O 100%"}, {"frequency_cm-1": 278, "symmetry": "A2u", "allowed_in": "infrared", "gruneisen_parameter": null, "slope_cm-1_per_GPa": null, "kinetic_energy_and_motion": "Ti 52%, O 39%; stretches Ti–O"}, {"frequency_cm-1": 278, "symmetry": "Eg", "allowed_in": "Raman", "gruneisen_parameter": null, "slope_cm-1_per_GPa": null, "kinetic_energy_and_motion": "O 100%"}, {"frequency_cm-1": 308, "symmetry": "Eu", "allowed_in": "infrared", "gruneisen_parameter": null, "slope_cm-1_per_GPa": null, "kinetic_energy_and_motion": "O 100%"}, {"frequency_cm-1": 312, "symmetry": "B2u", "allowed_in": "neither Raman nor infrared", "gruneisen_parameter": null, "slope_cm-1_per_GPa": null, "kinetic_energy_and_motion": "O 100%"}, {"frequency_cm-1": 327, "symmetry": "B1g", "allowed_in": "Raman", "gruneisen_parameter": null, "slope_cm-1_per_GPa": null, "kinetic_energy_and_motion": "O 100%"}, {"frequency_cm-1": 331, "symmetry": "Eg", "allowed_in": "Raman", "gruneisen_parameter": null, "slope_cm-1_per_GPa": null, "kinetic_energy_and_motion": "O 100%"}, {"frequency_cm-1": 338, "symmetry": "B2u", "allowed_in": "neither Raman nor infrared", "gruneisen_parameter": null, "slope_cm-1_per_GPa": null, "kinetic_energy_and_motion": "O 100%"}, {"frequency_cm-1": 450, "symmetry": "Eu", "allowed_in": "infrared", "gruneisen_parameter": null, "slope_cm-1_per_GPa": null, "kinetic_energy_and_motion": "O 95%; stretches Ti–O"}, {"frequency_cm-1": 461, "symmetry": "A1g", "allowed_in": "Raman", "gruneisen_parameter": null, "slope_cm-1_per_GPa": null, "kinetic_energy_and_motion": "O 94%"}, {"frequency_cm-1": 464, "symmetry": "Eg", "allowed_in": "Raman", "gruneisen_parameter": null, "slope_cm-1_per_GPa": null, "kinetic_energy_and_motion": "O 96%; stretches Ti–O"}, {"frequency_cm-1": 466, "symmetry": "A2u", "allowed_in": "infrared", "gruneisen_parameter": null, "slope_cm-1_per_GPa": null, "kinetic_energy_and_motion": "O 93%"}, {"frequency_cm-1": 472, "symmetry": "Eu", "allowed_in": "infrared", "gruneisen_parameter": null, "slope_cm-1_per_GPa": null, "kinetic_energy_and_motion": "O 96%; stretches Ti–O"}, {"frequency_cm-1": 510, "symmetry": "A2u", "allowed_in": "infrared", "gruneisen_parameter": null, "slope_cm-1_per_GPa": null, "kinetic_energy_and_motion": "O 75%, Ti 25%"}, {"frequency_cm-1": 593, "symmetry": "A1g", "allowed_in": "Raman", "gruneisen_parameter": null, "slope_cm-1_per_GPa": null, "kinetic_energy_and_motion": "O 78%, Ti 21%; stretches Ti–O"}, {"frequency_cm-1": 631, "symmetry": "A2u", "allowed_in": "infrared", "gruneisen_parameter": null, "slope_cm-1_per_GPa": null, "kinetic_energy_and_motion": "O 81%, Ti 18%; stretches Ti–O"}, {"frequency_cm-1": 642, "symmetry": "A1g", "allowed_in": "Raman", "gruneisen_parameter": null, "slope_cm-1_per_GPa": null, "kinetic_energy_and_motion": "O 87%; stretches Ti–O"}], "bulk_modulus_GPa": 139, "percent_change_of_axes_for_1_percent_of_volume": {"a": 0.29, "c": 0.41}}, "ground_state": {"method": "r²SCAN", "program": "dft", "energy_above_hull_meV_per_atom": 7, "magnetic_order": "none"}, "notes_on_the_results": {"notes": ["An imaginary frequency means that in r²SCAN the crystal would distort along that vibration. Moving the atoms along the vibration at 203i cm⁻¹ would lower the space group to Imm2 or Fmm2, or further, depending on how its components are combined.", "No shift counts as a value, since the structure is unstable as calculated.", "Its harmonic spectrum, by frozen waves, has a mode of 203i cm⁻¹ at Γ, so the crystal may distort at 0 K, and all of this is for the undistorted structure."]}, "run_times": {"this_property": ["r²SCAN relaxation in a fixed cell, 5 runs (17 atoms, 243 k-points): from 13 s (4 steps) to 15 s (5 steps) on 16 vCPUs (AMD EPYC), summing to 71 s.", "r²SCAN DFPT Γ-point phonons with their ground state, 3 runs (17 atoms, 81 k-points): 20 to 68 s each on 16 vCPUs, summing to 2.1 min.", "Together these used 53 vCPU-minutes."]}}